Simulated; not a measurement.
{"formula": "MoAlP", "space_group": "I4mm", "property": "relaxed structure and formation energy", "method": {"name": "r²SCAN", "program": "dft", "known_error": "On compounds other than oxides and halides in our tests, it missed measured formation enthalpies by 0.06 eV per atom and volumes by 1.6% on average. Its competing phases and elements may have used any of our builds. Put on one zero, their energies agreed within 0.13 meV per atom in nine of ten, but about one magnetic run in fifty ended in another state."}, "notes": ["A learned potential took the relaxation's first steps, and DFT finished it. No distortion of lower symmetry was looked for, except any that an order of spins or orbitals brings, so the crystal may be unstable against one.", "The hull is built from a list of measured and predicted phases of these elements, in the same method. Most of those were relaxed by a learned potential and then loosely by DFT, which in a few left the potential's cell as it was.", "In our tests the cohesive energies of 22 transition metals missed by 0.4 eV per atom on average, and a compound carries its elements' errors in proportion.", "The states at the Fermi level are averaged over about 0.1 eV.", "The formation energy is relative to bcc Mo, fcc Al and black P (measured enthalpies usually start from red P or else from white P, which lies higher).", "Our list of phases has no other structure of this formula, so none was compared."], "structure": {"cell": {"a": 3.181, "c": 8.21}, "sites": [["Mo", "2a", 0, 0, 0], ["Al", "2a", 0, 0, 0.3162], ["P", "2a", 0, 0, 0.6384]], "relaxed_in": "r²SCAN", "before_relaxation": {"source": "a calculated one from the Alexandria database", "space_group": "I4mm", "cell": {"a": 3.193, "c": 8.282}, "sites": [["Mo", "2a", 0, 0, 0], ["Al", "2a", 0, 0, 0.3158], ["P", "2a", 0, 0, 0.6381]]}}, "values": {"formation_energy_eV_per_atom": -0.519, "energy_above_hull_meV_per_atom": 84, "cohesive_energy_eV_per_atom": 4.72, "band_gap_eV": 0.0, "states_at_fermi_level_per_eV_per_atom": 0.08, "unenhanced_sommerfeld_coefficient_mJ_per_K2_per_mol_of_atoms": 0.19, "density_g_per_cm3": 6.15, "volume_Å3_per_atom": 13.85, "magnetic_order": "none", "dimensions_of_bonding": 3, "is_polar": true, "nearest_neighbours_Å": {"Mo–P": 2.52, "Mo–Al": 2.6}, "neighbours": {"Mo": "5 P (4 at 2.52 and 1 at 2.97 Å), 5 Al (1 at 2.60 and 4 at 2.71 Å) and 4 Mo at 3.18 Å", "Al": "5 Mo (1 at 2.60 and 4 at 2.71 Å), 5 P (1 at 2.65 and 4 at 2.68 Å) and 4 Al at 3.18 Å", "P": "5 Mo (4 at 2.52 and 1 at 2.97 Å) and 5 Al (1 at 2.65 and 4 at 2.68 Å)"}, "lowest_mixture_of_other_formulas": [{"formula": "MoP", "space_group": "P-6m2", "share_of_atoms": 0.485, "formation_energy_eV_per_atom": -0.709, "structure_is_from": "the Materials Project"}, {"formula": "Mo3Al8", "space_group": "C2/m", "share_of_atoms": 0.333, "formation_energy_eV_per_atom": -0.372, "structure_is_from": "the Materials Project"}, {"formula": "AlP", "space_group": "F-43m", "share_of_atoms": 0.182, "formation_energy_eV_per_atom": -0.746, "structure_is_from": "the Materials Project"}], "energy_above_that_mixture_meV_per_atom": 84}, "notes_on_the_results": {"notes": ["Through its 5 P, Mo shares a face with 1 Al, edges with 4 Mo and 8 Al, and corners with 12 Mo (Mo–P–Mo 117 to 126°) and 5 Al. Through its 5 P, Al shares a face with 1 Mo, edges with 8 Mo and 4 Al, and corners with 5 Mo and 12 Al (Al–P–Al 114 to 123°).", "No lower state came from starting with parallel spins.", "It has no gap, as the valence and conduction bands overlap, by at least 0.51 eV."]}, "run_times": {"relaxation_and_ground_state": ["The learned potential PET-MAD, first guess at the structure, which DFT may not use (3 atoms): 12 s on 4 vCPUs (AMD EPYC).", "r²SCAN single point, 4 runs (3 atoms): from 4 s (864 k-points, light settings) to 10 s (200 k-points, spin-polarised) on 4 vCPUs (Intel Xeon), summing to 28 s.", "r²SCAN relaxation (3 atoms, 864 k-points, 6 steps): 11 s on 4 vCPUs (Intel Xeon).", "r²SCAN relaxation (3 atoms, 5,400 k-points, 6 steps): 7 s on 16 vCPUs (AMD EPYC).", "r²SCAN single point with band energies, 4 runs (3 atoms, 1,125 k-points): from 7 s (bands at 10 k-points) to 19 s (bands at 1,392 k-points) on 4 vCPUs (Intel Xeon), summing to 46 s.", "Together these used 8.3 vCPU-minutes."]}}